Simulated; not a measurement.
{"formula": "RbKMnCl4", "space_group": "P2_1/m", "property": "magnetic ground state among collinear orders", "method": {"name": "r²SCAN+U+rVV10 (U = 1.7 eV on Mn)", "program": "dft", "known_error": "On oxides and halides with a U in our tests, it told rightly whether a magnet has a net moment or is an antiferromagnet in 158 of 184, missed measured ordered moments by 0.3 μB on average, and gave an order to 10 of 11 that really have none. Its competing phases and elements may have used any of our builds. Put on one zero, their energies agreed within 0.13 meV per atom in nine of ten, but about one magnetic run in fifty ended in another state."}, "notes": ["The moments are spins alone, and a site's is that within a sphere whose radius is about 0.4 of its atom's shortest bond.", "A label such as Cl1 counts that element's sites, in the structure's order.", "In our tests on five chlorides and bromides, the gap in r²SCAN with a U was up to 1.5 eV too narrow."], "caution": "Some of these results are doubtful; see the notes after them.", "values": {"magnetic_order": "antiferromagnetic", "kind_of_order_is_decided_in_this_method": false, "net_moment_μB_per_formula_unit": 0.0, "site_moments_μB": {"Mn": [4.3, -4.3], "Cl1": [0.03, -0.03], "Cl2": [0.03, -0.03], "Cl3": [0.04, -0.04]}, "list_of_orders": [{"order": "spins opposed in half of the Mn–Mn pairs at 5.53 Å, half at 6.42 Å, half at 6.46 Å and all at 7.12 Å", "energy_meV_per_magnetic_atom": -0.6}, {"order": "spins opposed in all of the Mn–Mn pairs at 5.53 Å, none at 6.42 Å, none at 6.46 Å and all at 7.12 Å", "energy_meV_per_magnetic_atom": -0.6}, {"order": "spins opposed in half of the Mn–Mn pairs at 5.53 Å, half at 6.42 Å, half at 6.46 Å and none at 7.12 Å", "energy_meV_per_magnetic_atom": -0.5}, {"order": "spins opposed in all of the Mn–Mn pairs at 5.53 Å, all at 6.42 Å, none at 6.46 Å and all at 7.12 Å", "energy_meV_per_magnetic_atom": -0.5}, {"order": "the ground state's order (spins opposed in all of the Mn–Mn pairs at 5.53 Å, all at 6.42 Å, all at 6.46 Å and none at 7.12 Å)", "energy_meV_per_magnetic_atom": -0.4}, {"order": "parallel spins", "energy_meV_per_magnetic_atom": 0}]}, "structure": {"cell": {"a": 7.124, "b": 7.011, "c": 8.88, "beta": 108.69}, "sites": [["Rb", "2e", 0.2298, 0.25, 0.4343], ["K", "2e", 0.2824, 0.25, 0.9462], ["Mn", "2e", 0.7277, 0.25, 0.8067], ["Cl", "2e", 0.9197, 0.25, 0.0769], ["Cl", "2e", 0.9171, 0.25, 0.6333], ["Cl", "4f", 0.5005, 0.495, 0.2486]], "relaxed_in": "r²SCAN+U+rVV10 (U = 1.7 eV on Mn)", "starting_structure": "a calculated one from the Alexandria database"}, "ground_state": {"method": "r²SCAN+U+rVV10", "program": "dft", "energy_above_hull_meV_per_atom": 47}, "notes_on_the_results": {"notes": ["By their coarse meshes of k-points, the list's energies can be several meV off.", "The lowest orders that were compared lie within 1 meV per magnetic atom of each other, so in this method the crystal would order only below about 10 K, if at all, unless other pairs of spins couple more strongly.", "The magnetic order is undecided, since the lowest states are too close to rank with confidence. One of them has a net moment of 5.0 μB per formula unit, and the values are for another. Spins are opposed in all of the Mn–Mn pairs at 5.53 Å and in all at 6.42 Å. The spins form alternating (010) layers, 3.5 Å apart.", "This is the lowest state found from ten collinear starts. The list's distances and energies, per Mn, are from rougher runs with fewer k-points, on the structure relaxed from parallel spins. With the full k-points, and relaxed only where that promised a gain, this state lies 0.4 meV per Mn below parallel spins. Relaxing this order promised next to no gain, so its structure is the one to which the parallel start relaxed. The order that is lowest in the list has no final run to set against this one, so the pattern of the opposed spins is in doubt. The gap depends on the order: in r²SCAN+U+rVV10 and on the same k-points, another state, with a net moment of 5.0 μB per formula unit, has a gap that is 0.16 eV narrower. In the rougher runs, an opposed order at −0.6 meV per Mn has a gap in r²SCAN+U+rVV10 that is 0.34 eV wider than parallel spins'. The list leaves out further states, from −0.4 up."]}}